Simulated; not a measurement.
{"series": "on α-cristobalite SiO₂(101) with 4.9 single silanols per nm²: first a precursor of Zr binds at O–H and loses NMe₂ as HNMe₂; and in this step N₂H₄ replaces the grafted group's NMe₂ with NHNH₂, releasing HNMe₂", "what_changes": "the rest of the precursor", "about": "These values are gathered from the members' own records, and the series may have further members that aren't given here. A pair of members is compared in the methods that have both. The methods disagree on it if two put it in opposite orders, each by more than any stated margin, and it's otherwise too close to tell if one is within that margin. Signs are counted likewise. A percentage is null where the mean size is within the margin. Agreement between methods doesn't show that they're right.", "quantities": [{"quantity": "the barrier from the lowest earlier minimum on the surface to the saddle, in eV", "methods_and_checks": [{"for": ["Zr(NMe₂)₄"], "about": "Plane-wave PAW DFT on slabs in VASP 6.6.1, with no zero-point terms. A learned potential proposed the structures, r²SCAN+rVV10 converged them, and any other method is a single point on those. This sort of step missed our check against measurements. Against 4 measured apparent activation energies, of silanes with silica's OH and of water with Al–CH₃, with zero-point terms added, r²SCAN+rVV10 was off by 0.27 eV on average (31% of their mean size), and too low in 2. On the same structures the error was 0.26 eV (30%) in HSE06-D3(BJ), 0.28 eV (33%) in rev-vdW-DF2, 0.48 eV (56%) in RPBE. Of 5 differences over 0.3 eV between those cases, r²SCAN+rVV10 had the right sign in 3, and was off by 0.45 eV (55%) on average. One reference was measured in supercritical CO₂, and one is our slope through two measured rates. No barrier of a metal precursor, or on a nitride, was checked. As a rough test of energies, one molecule's ligand exchanges in r²SCAN+rVV10 released this share of a whole cycle's measured heat, which includes the film's condensation: 72% for Al₂O₃. These checks, and any counts of repeated searches, are from calculations in our DFT code, another code. On our DFT code's structures for 81 cases, VASP's barriers and energies differed from that code's by a mean 0.016 eV in r²SCAN+rVV10 (1.4% of their mean size), by 0.009 eV or less in HSE06-D3(BJ) and RPBE (under 1%), and by 0.031 eV in rev-vdW-DF2 (3%). In the 38 quickest of 64 cases that were repeated whole, r²SCAN+rVV10's values differed by a median 0.013 eV (1%). But three of those searches ended with another path or site, and had values up to fourfold, or 1.5 eV, apart. RPBE has no dispersion term, so can put a state that dispersion binds, as it does a large adsorbed molecule, far too high. The methods' agreement is therefore also counted without it. A value “on a cluster” is a hybrid's on the slab, corrected to the named method on a cluster that is cut from it, and so isn't independent of that hybrid's."}, {"for": ["ZrCp(NMe₂)₃"], "about": "Plane-wave PAW DFT on slabs in VASP 6.6.1, with no zero-point terms. A learned potential proposed the structures, r²SCAN+rVV10 converged them, and any other method is a single point on those. This sort of step missed our check against measurements. Against 4 measured apparent activation energies, of silanes with silica's OH and of water with Al–CH₃, with zero-point terms added, r²SCAN+rVV10 was off by 0.27 eV on average (31% of their mean size), and too low in 2. On the same structures the error was 0.26 eV (30%) in HSE06-D3(BJ), 0.28 eV (33%) in rev-vdW-DF2, 0.48 eV (56%) in RPBE. Of 5 differences over 0.3 eV between those cases, r²SCAN+rVV10 had the right sign in 3, and was off by 0.45 eV (55%) on average. One reference was measured in supercritical CO₂, and one is our slope through two measured rates. No barrier of a metal precursor, or on a nitride, was checked. As a rough test of energies, one molecule's ligand exchanges in r²SCAN+rVV10 released this share of a whole cycle's measured heat, which includes the film's condensation: 72% for Al₂O₃. These checks, and any counts of repeated searches, are from calculations in our DFT code, another code. On our DFT code's structures for 81 cases, VASP's barriers and energies differed from that code's by a mean 0.016 eV in r²SCAN+rVV10 (1.4% of their mean size), by 0.009 eV or less in HSE06-D3(BJ) and RPBE (under 1%), and by 0.031 eV in rev-vdW-DF2 (3%). In the 38 quickest of 64 cases that were repeated whole, r²SCAN+rVV10's values differed by a median 0.013 eV (1%). But three of those searches ended with another path or site, and had values up to fourfold, or 1.5 eV, apart. RPBE has no dispersion term, so can put a state that dispersion binds, as it does a large adsorbed molecule, far too high. The methods' agreement is therefore also counted without it."}], "members": [{"member": "Zr(NMe₂)₄", "note": "Its own record lists a doubt. It counts from a metastable form of the surface, which other members may not.", "r²SCAN+rVV10": 0.69, "HSE06-D3(BJ)": 0.73, "rev-vdW-DF2": 0.67, "RPBE": 0.67, "ωB97M-V on a cluster": 0.9}, {"member": "ZrCp(NMe₂)₃", "note": "Its own record lists a doubt.", "r²SCAN+rVV10": 1.2, "HSE06-D3(BJ)": 1.21, "rev-vdW-DF2": 1.24, "RPBE": 1.27}], "agreement": {"margin": 0.03, "all methods but RPBE and ωB97M-V on a cluster": {"on_each_member's_sign": {"agree": 2, "disagree": 0}, "on_each_pair's_order": {"agree": 1, "disagree": 0}}, "all methods": {"on_each_member's_sign": {"agree": 2, "disagree": 0}, "on_each_pair's_order": {"agree": 1, "disagree": 0}}, "HSE06-D3(BJ) against r²SCAN+rVV10": {"on_each_member's_sign": {"agree": 2, "disagree": 0}, "on_each_pair's_order": {"agree": 1, "disagree": 0}, "mean_difference": 0.025, "mean_absolute_difference_as_percent_of_the_mean_size": 2.6, "mean_absolute_difference_in_changes_between_members_as_percent_of_their_mean_size": 5.9}, "rev-vdW-DF2 against r²SCAN+rVV10": {"on_each_member's_sign": {"agree": 2, "disagree": 0}, "on_each_pair's_order": {"agree": 1, "disagree": 0}, "mean_difference": 0.01, "mean_absolute_difference_as_percent_of_the_mean_size": 3.2, "mean_absolute_difference_in_changes_between_members_as_percent_of_their_mean_size": 11.8}, "RPBE against r²SCAN+rVV10": {"on_each_member's_sign": {"agree": 2, "disagree": 0}, "on_each_pair's_order": {"agree": 1, "disagree": 0}, "mean_difference": 0.025, "mean_absolute_difference_as_percent_of_the_mean_size": 4.8, "mean_absolute_difference_in_changes_between_members_as_percent_of_their_mean_size": 17.6}}}, {"quantity": "the largest rise on the whole way from the reactants to the products, any desorption included, in eV", "methods_and_checks": [{"for": ["Zr(NMe₂)₄"], "about": "Plane-wave PAW DFT on slabs in VASP 6.6.1, with no zero-point terms. A learned potential proposed the structures, r²SCAN+rVV10 converged them, and any other method is a single point on those. This sort of step missed our check against measurements. Against 4 measured apparent activation energies, of silanes with silica's OH and of water with Al–CH₃, with zero-point terms added, r²SCAN+rVV10 was off by 0.27 eV on average (31% of their mean size), and too low in 2. On the same structures the error was 0.26 eV (30%) in HSE06-D3(BJ), 0.28 eV (33%) in rev-vdW-DF2, 0.48 eV (56%) in RPBE. Of 5 differences over 0.3 eV between those cases, r²SCAN+rVV10 had the right sign in 3, and was off by 0.45 eV (55%) on average. One reference was measured in supercritical CO₂, and one is our slope through two measured rates. No barrier of a metal precursor, or on a nitride, was checked. As a rough test of energies, one molecule's ligand exchanges in r²SCAN+rVV10 released this share of a whole cycle's measured heat, which includes the film's condensation: 72% for Al₂O₃. These checks, and any counts of repeated searches, are from calculations in our DFT code, another code. On our DFT code's structures for 81 cases, VASP's barriers and energies differed from that code's by a mean 0.016 eV in r²SCAN+rVV10 (1.4% of their mean size), by 0.009 eV or less in HSE06-D3(BJ) and RPBE (under 1%), and by 0.031 eV in rev-vdW-DF2 (3%). In the 38 quickest of 64 cases that were repeated whole, r²SCAN+rVV10's values differed by a median 0.013 eV (1%). But three of those searches ended with another path or site, and had values up to fourfold, or 1.5 eV, apart. RPBE has no dispersion term, so can put a state that dispersion binds, as it does a large adsorbed molecule, far too high. The methods' agreement is therefore also counted without it. A value “on a cluster” is a hybrid's on the slab, corrected to the named method on a cluster that is cut from it, and so isn't independent of that hybrid's."}, {"for": ["ZrCp(NMe₂)₃"], "about": "Plane-wave PAW DFT on slabs in VASP 6.6.1, with no zero-point terms. A learned potential proposed the structures, r²SCAN+rVV10 converged them, and any other method is a single point on those. This sort of step missed our check against measurements. Against 4 measured apparent activation energies, of silanes with silica's OH and of water with Al–CH₃, with zero-point terms added, r²SCAN+rVV10 was off by 0.27 eV on average (31% of their mean size), and too low in 2. On the same structures the error was 0.26 eV (30%) in HSE06-D3(BJ), 0.28 eV (33%) in rev-vdW-DF2, 0.48 eV (56%) in RPBE. Of 5 differences over 0.3 eV between those cases, r²SCAN+rVV10 had the right sign in 3, and was off by 0.45 eV (55%) on average. One reference was measured in supercritical CO₂, and one is our slope through two measured rates. No barrier of a metal precursor, or on a nitride, was checked. As a rough test of energies, one molecule's ligand exchanges in r²SCAN+rVV10 released this share of a whole cycle's measured heat, which includes the film's condensation: 72% for Al₂O₃. These checks, and any counts of repeated searches, are from calculations in our DFT code, another code. On our DFT code's structures for 81 cases, VASP's barriers and energies differed from that code's by a mean 0.016 eV in r²SCAN+rVV10 (1.4% of their mean size), by 0.009 eV or less in HSE06-D3(BJ) and RPBE (under 1%), and by 0.031 eV in rev-vdW-DF2 (3%). In the 38 quickest of 64 cases that were repeated whole, r²SCAN+rVV10's values differed by a median 0.013 eV (1%). But three of those searches ended with another path or site, and had values up to fourfold, or 1.5 eV, apart. RPBE has no dispersion term, so can put a state that dispersion binds, as it does a large adsorbed molecule, far too high. The methods' agreement is therefore also counted without it."}], "members": [{"member": "Zr(NMe₂)₄", "note": "Its own record lists a doubt. It counts from a metastable form of the surface, which other members may not.", "r²SCAN+rVV10": 0.69, "HSE06-D3(BJ)": 0.73, "rev-vdW-DF2": 0.67, "RPBE": 0.67, "ωB97M-V on a cluster": 0.9}, {"member": "ZrCp(NMe₂)₃", "note": "Its own record lists a doubt.", "r²SCAN+rVV10": 1.2, "HSE06-D3(BJ)": 1.21, "rev-vdW-DF2": 1.24, "RPBE": 1.27}], "agreement": {"margin": 0.03, "all methods but RPBE and ωB97M-V on a cluster": {"on_each_member's_sign": {"agree": 2, "disagree": 0}, "on_each_pair's_order": {"agree": 1, "disagree": 0}}, "all methods": {"on_each_member's_sign": {"agree": 2, "disagree": 0}, "on_each_pair's_order": {"agree": 1, "disagree": 0}}, "HSE06-D3(BJ) against r²SCAN+rVV10": {"on_each_member's_sign": {"agree": 2, "disagree": 0}, "on_each_pair's_order": {"agree": 1, "disagree": 0}, "mean_difference": 0.025, "mean_absolute_difference_as_percent_of_the_mean_size": 2.6, "mean_absolute_difference_in_changes_between_members_as_percent_of_their_mean_size": 5.9}, "rev-vdW-DF2 against r²SCAN+rVV10": {"on_each_member's_sign": {"agree": 2, "disagree": 0}, "on_each_pair's_order": {"agree": 1, "disagree": 0}, "mean_difference": 0.01, "mean_absolute_difference_as_percent_of_the_mean_size": 3.2, "mean_absolute_difference_in_changes_between_members_as_percent_of_their_mean_size": 11.8}, "RPBE against r²SCAN+rVV10": {"on_each_member's_sign": {"agree": 2, "disagree": 0}, "on_each_pair's_order": {"agree": 1, "disagree": 0}, "mean_difference": 0.025, "mean_absolute_difference_as_percent_of_the_mean_size": 4.8, "mean_absolute_difference_in_changes_between_members_as_percent_of_their_mean_size": 17.6}}}, {"quantity": "the saddle's energy from the gas, in eV", "methods_and_checks": [{"for": ["Zr(NMe₂)₄"], "about": "Plane-wave PAW DFT on slabs in VASP 6.6.1, with no zero-point terms. A learned potential proposed the structures, r²SCAN+rVV10 converged them, and any other method is a single point on those. This sort of step missed our check against measurements. Against 4 measured apparent activation energies, of silanes with silica's OH and of water with Al–CH₃, with zero-point terms added, r²SCAN+rVV10 was off by 0.27 eV on average (31% of their mean size), and too low in 2. On the same structures the error was 0.26 eV (30%) in HSE06-D3(BJ), 0.28 eV (33%) in rev-vdW-DF2, 0.48 eV (56%) in RPBE. Of 5 differences over 0.3 eV between those cases, r²SCAN+rVV10 had the right sign in 3, and was off by 0.45 eV (55%) on average. One reference was measured in supercritical CO₂, and one is our slope through two measured rates. No barrier of a metal precursor, or on a nitride, was checked. As a rough test of energies, one molecule's ligand exchanges in r²SCAN+rVV10 released this share of a whole cycle's measured heat, which includes the film's condensation: 72% for Al₂O₃. These checks, and any counts of repeated searches, are from calculations in our DFT code, another code. On our DFT code's structures for 81 cases, VASP's barriers and energies differed from that code's by a mean 0.016 eV in r²SCAN+rVV10 (1.4% of their mean size), by 0.009 eV or less in HSE06-D3(BJ) and RPBE (under 1%), and by 0.031 eV in rev-vdW-DF2 (3%). In the 38 quickest of 64 cases that were repeated whole, r²SCAN+rVV10's values differed by a median 0.013 eV (1%). But three of those searches ended with another path or site, and had values up to fourfold, or 1.5 eV, apart. RPBE has no dispersion term, so can put a state that dispersion binds, as it does a large adsorbed molecule, far too high. The methods' agreement is therefore also counted without it. A value “on a cluster” is a hybrid's on the slab, corrected to the named method on a cluster that is cut from it, and so isn't independent of that hybrid's."}, {"for": ["ZrCp(NMe₂)₃"], "about": "Plane-wave PAW DFT on slabs in VASP 6.6.1, with no zero-point terms. A learned potential proposed the structures, r²SCAN+rVV10 converged them, and any other method is a single point on those. This sort of step missed our check against measurements. Against 4 measured apparent activation energies, of silanes with silica's OH and of water with Al–CH₃, with zero-point terms added, r²SCAN+rVV10 was off by 0.27 eV on average (31% of their mean size), and too low in 2. On the same structures the error was 0.26 eV (30%) in HSE06-D3(BJ), 0.28 eV (33%) in rev-vdW-DF2, 0.48 eV (56%) in RPBE. Of 5 differences over 0.3 eV between those cases, r²SCAN+rVV10 had the right sign in 3, and was off by 0.45 eV (55%) on average. One reference was measured in supercritical CO₂, and one is our slope through two measured rates. No barrier of a metal precursor, or on a nitride, was checked. As a rough test of energies, one molecule's ligand exchanges in r²SCAN+rVV10 released this share of a whole cycle's measured heat, which includes the film's condensation: 72% for Al₂O₃. These checks, and any counts of repeated searches, are from calculations in our DFT code, another code. On our DFT code's structures for 81 cases, VASP's barriers and energies differed from that code's by a mean 0.016 eV in r²SCAN+rVV10 (1.4% of their mean size), by 0.009 eV or less in HSE06-D3(BJ) and RPBE (under 1%), and by 0.031 eV in rev-vdW-DF2 (3%). In the 38 quickest of 64 cases that were repeated whole, r²SCAN+rVV10's values differed by a median 0.013 eV (1%). But three of those searches ended with another path or site, and had values up to fourfold, or 1.5 eV, apart. RPBE has no dispersion term, so can put a state that dispersion binds, as it does a large adsorbed molecule, far too high. The methods' agreement is therefore also counted without it."}], "members": [{"member": "Zr(NMe₂)₄", "note": "Its own record lists a doubt. It counts from a metastable form of the surface, which other members may not.", "r²SCAN+rVV10": -0.29, "HSE06-D3(BJ)": -0.1, "rev-vdW-DF2": -0.19, "RPBE": 0.67, "ωB97M-V on a cluster": -0.01}, {"member": "ZrCp(NMe₂)₃", "note": "Its own record lists a doubt.", "r²SCAN+rVV10": 0.26, "HSE06-D3(BJ)": 0.33, "rev-vdW-DF2": 0.35, "RPBE": 0.93}], "agreement": {"margin": 0.03, "all methods but RPBE and ωB97M-V on a cluster": {"on_each_member's_sign": {"agree": 2, "disagree": 0}, "on_each_pair's_order": {"agree": 1, "disagree": 0}}, "all methods": {"on_each_member's_sign": {"agree": 1, "disagree": 1}, "on_each_pair's_order": {"agree": 1, "disagree": 0}}, "HSE06-D3(BJ) against r²SCAN+rVV10": {"on_each_member's_sign": {"agree": 2, "disagree": 0}, "on_each_pair's_order": {"agree": 1, "disagree": 0}, "mean_difference": 0.13, "mean_absolute_difference_as_percent_of_the_mean_size": 47.3, "mean_absolute_difference_in_changes_between_members_as_percent_of_their_mean_size": 21.8}, "rev-vdW-DF2 against r²SCAN+rVV10": {"on_each_member's_sign": {"agree": 2, "disagree": 0}, "on_each_pair's_order": {"agree": 1, "disagree": 0}, "mean_difference": 0.095, "mean_absolute_difference_as_percent_of_the_mean_size": 34.5, "mean_absolute_difference_in_changes_between_members_as_percent_of_their_mean_size": 1.8}, "RPBE against r²SCAN+rVV10": {"on_each_member's_sign": {"agree": 1, "disagree": 1}, "on_each_pair's_order": {"agree": 1, "disagree": 0}, "mean_difference": 0.815, "mean_absolute_difference_as_percent_of_the_mean_size": 296.4, "mean_absolute_difference_in_changes_between_members_as_percent_of_their_mean_size": 52.7}}}, {"quantity": "the adsorption energy, in eV", "methods_and_checks": [{"for": ["Zr(NMe₂)₄"], "about": "Plane-wave PAW DFT on slabs in VASP 6.6.1, with no zero-point terms. A learned potential proposed the structures, r²SCAN+rVV10 converged them, and any other method is a single point on those. This sort of step missed our check against measurements. Against 4 measured apparent activation energies, of silanes with silica's OH and of water with Al–CH₃, with zero-point terms added, r²SCAN+rVV10 was off by 0.27 eV on average (31% of their mean size), and too low in 2. On the same structures the error was 0.26 eV (30%) in HSE06-D3(BJ), 0.28 eV (33%) in rev-vdW-DF2, 0.48 eV (56%) in RPBE. Of 5 differences over 0.3 eV between those cases, r²SCAN+rVV10 had the right sign in 3, and was off by 0.45 eV (55%) on average. One reference was measured in supercritical CO₂, and one is our slope through two measured rates. No barrier of a metal precursor, or on a nitride, was checked. As a rough test of energies, one molecule's ligand exchanges in r²SCAN+rVV10 released this share of a whole cycle's measured heat, which includes the film's condensation: 72% for Al₂O₃. These checks, and any counts of repeated searches, are from calculations in our DFT code, another code. On our DFT code's structures for 81 cases, VASP's barriers and energies differed from that code's by a mean 0.016 eV in r²SCAN+rVV10 (1.4% of their mean size), by 0.009 eV or less in HSE06-D3(BJ) and RPBE (under 1%), and by 0.031 eV in rev-vdW-DF2 (3%). In the 38 quickest of 64 cases that were repeated whole, r²SCAN+rVV10's values differed by a median 0.013 eV (1%). But three of those searches ended with another path or site, and had values up to fourfold, or 1.5 eV, apart. RPBE has no dispersion term, so can put a state that dispersion binds, as it does a large adsorbed molecule, far too high. The methods' agreement is therefore also counted without it. A value “on a cluster” is a hybrid's on the slab, corrected to the named method on a cluster that is cut from it, and so isn't independent of that hybrid's."}, {"for": ["ZrCp(NMe₂)₃"], "about": "Plane-wave PAW DFT on slabs in VASP 6.6.1, with no zero-point terms. A learned potential proposed the structures, r²SCAN+rVV10 converged them, and any other method is a single point on those. This sort of step missed our check against measurements. Against 4 measured apparent activation energies, of silanes with silica's OH and of water with Al–CH₃, with zero-point terms added, r²SCAN+rVV10 was off by 0.27 eV on average (31% of their mean size), and too low in 2. On the same structures the error was 0.26 eV (30%) in HSE06-D3(BJ), 0.28 eV (33%) in rev-vdW-DF2, 0.48 eV (56%) in RPBE. Of 5 differences over 0.3 eV between those cases, r²SCAN+rVV10 had the right sign in 3, and was off by 0.45 eV (55%) on average. One reference was measured in supercritical CO₂, and one is our slope through two measured rates. No barrier of a metal precursor, or on a nitride, was checked. As a rough test of energies, one molecule's ligand exchanges in r²SCAN+rVV10 released this share of a whole cycle's measured heat, which includes the film's condensation: 72% for Al₂O₃. These checks, and any counts of repeated searches, are from calculations in our DFT code, another code. On our DFT code's structures for 81 cases, VASP's barriers and energies differed from that code's by a mean 0.016 eV in r²SCAN+rVV10 (1.4% of their mean size), by 0.009 eV or less in HSE06-D3(BJ) and RPBE (under 1%), and by 0.031 eV in rev-vdW-DF2 (3%). In the 38 quickest of 64 cases that were repeated whole, r²SCAN+rVV10's values differed by a median 0.013 eV (1%). But three of those searches ended with another path or site, and had values up to fourfold, or 1.5 eV, apart. RPBE has no dispersion term, so can put a state that dispersion binds, as it does a large adsorbed molecule, far too high. The methods' agreement is therefore also counted without it."}], "members": [{"member": "Zr(NMe₂)₄", "note": "Its own record lists a doubt. It counts from a metastable form of the surface, which other members may not.", "r²SCAN+rVV10": -0.98, "HSE06-D3(BJ)": -0.83, "rev-vdW-DF2": -0.86, "RPBE": 0.01, "ωB97M-V on a cluster": -0.91}, {"member": "ZrCp(NMe₂)₃", "note": "Its own record lists a doubt.", "r²SCAN+rVV10": -0.94, "HSE06-D3(BJ)": -0.88, "rev-vdW-DF2": -0.89, "RPBE": -0.34}], "agreement": {"margin": 0.03, "all methods but RPBE and ωB97M-V on a cluster": {"on_each_member's_sign": {"agree": 2, "disagree": 0}, "on_each_pair's_order": {"agree": 0, "disagree": 1}}, "all methods": {"on_each_member's_sign": {"agree": 1, "disagree": 0, "too_close_to_tell": 1}, "on_each_pair's_order": {"agree": 0, "disagree": 1}}, "HSE06-D3(BJ) against r²SCAN+rVV10": {"on_each_member's_sign": {"agree": 2, "disagree": 0}, "on_each_pair's_order": {"agree": 0, "disagree": 1}, "mean_difference": 0.105, "mean_absolute_difference_as_percent_of_the_mean_size": 10.9, "mean_absolute_difference_in_changes_between_members_as_percent_of_their_mean_size": 225.0}, "rev-vdW-DF2 against r²SCAN+rVV10": {"on_each_member's_sign": {"agree": 2, "disagree": 0}, "on_each_pair's_order": {"agree": 0, "disagree": 0, "too_close_to_tell": 1}, "mean_difference": 0.085, "mean_absolute_difference_as_percent_of_the_mean_size": 8.9, "mean_absolute_difference_in_changes_between_members_as_percent_of_their_mean_size": 175.0}, "RPBE against r²SCAN+rVV10": {"on_each_member's_sign": {"agree": 1, "disagree": 0, "too_close_to_tell": 1}, "on_each_pair's_order": {"agree": 0, "disagree": 1}, "mean_difference": 0.795, "mean_absolute_difference_as_percent_of_the_mean_size": 82.8, "mean_absolute_difference_in_changes_between_members_as_percent_of_their_mean_size": 975.0}}}, {"quantity": "the reaction energy, in eV", "methods_and_checks": [{"for": ["Zr(NMe₂)₄"], "about": "Plane-wave PAW DFT on slabs in VASP 6.6.1, with no zero-point terms. A learned potential proposed the structures, r²SCAN+rVV10 converged them, and any other method is a single point on those. This sort of step missed our check against measurements. Against 4 measured apparent activation energies, of silanes with silica's OH and of water with Al–CH₃, with zero-point terms added, r²SCAN+rVV10 was off by 0.27 eV on average (31% of their mean size), and too low in 2. On the same structures the error was 0.26 eV (30%) in HSE06-D3(BJ), 0.28 eV (33%) in rev-vdW-DF2, 0.48 eV (56%) in RPBE. Of 5 differences over 0.3 eV between those cases, r²SCAN+rVV10 had the right sign in 3, and was off by 0.45 eV (55%) on average. One reference was measured in supercritical CO₂, and one is our slope through two measured rates. No barrier of a metal precursor, or on a nitride, was checked. As a rough test of energies, one molecule's ligand exchanges in r²SCAN+rVV10 released this share of a whole cycle's measured heat, which includes the film's condensation: 72% for Al₂O₃. These checks, and any counts of repeated searches, are from calculations in our DFT code, another code. On our DFT code's structures for 81 cases, VASP's barriers and energies differed from that code's by a mean 0.016 eV in r²SCAN+rVV10 (1.4% of their mean size), by 0.009 eV or less in HSE06-D3(BJ) and RPBE (under 1%), and by 0.031 eV in rev-vdW-DF2 (3%). In the 38 quickest of 64 cases that were repeated whole, r²SCAN+rVV10's values differed by a median 0.013 eV (1%). But three of those searches ended with another path or site, and had values up to fourfold, or 1.5 eV, apart. RPBE has no dispersion term, so can put a state that dispersion binds, as it does a large adsorbed molecule, far too high. The methods' agreement is therefore also counted without it. A value “on a cluster” is a hybrid's on the slab, corrected to the named method on a cluster that is cut from it, and so isn't independent of that hybrid's."}, {"for": ["ZrCp(NMe₂)₃"], "about": "Plane-wave PAW DFT on slabs in VASP 6.6.1, with no zero-point terms. A learned potential proposed the structures, r²SCAN+rVV10 converged them, and any other method is a single point on those. This sort of step missed our check against measurements. Against 4 measured apparent activation energies, of silanes with silica's OH and of water with Al–CH₃, with zero-point terms added, r²SCAN+rVV10 was off by 0.27 eV on average (31% of their mean size), and too low in 2. On the same structures the error was 0.26 eV (30%) in HSE06-D3(BJ), 0.28 eV (33%) in rev-vdW-DF2, 0.48 eV (56%) in RPBE. Of 5 differences over 0.3 eV between those cases, r²SCAN+rVV10 had the right sign in 3, and was off by 0.45 eV (55%) on average. One reference was measured in supercritical CO₂, and one is our slope through two measured rates. No barrier of a metal precursor, or on a nitride, was checked. As a rough test of energies, one molecule's ligand exchanges in r²SCAN+rVV10 released this share of a whole cycle's measured heat, which includes the film's condensation: 72% for Al₂O₃. These checks, and any counts of repeated searches, are from calculations in our DFT code, another code. On our DFT code's structures for 81 cases, VASP's barriers and energies differed from that code's by a mean 0.016 eV in r²SCAN+rVV10 (1.4% of their mean size), by 0.009 eV or less in HSE06-D3(BJ) and RPBE (under 1%), and by 0.031 eV in rev-vdW-DF2 (3%). In the 38 quickest of 64 cases that were repeated whole, r²SCAN+rVV10's values differed by a median 0.013 eV (1%). But three of those searches ended with another path or site, and had values up to fourfold, or 1.5 eV, apart. RPBE has no dispersion term, so can put a state that dispersion binds, as it does a large adsorbed molecule, far too high. The methods' agreement is therefore also counted without it."}], "members": [{"member": "Zr(NMe₂)₄", "note": "Its own record lists a doubt. It counts from a metastable form of the surface, which other members may not.", "r²SCAN+rVV10": -0.45, "HSE06-D3(BJ)": -0.42, "rev-vdW-DF2": -0.42, "RPBE": -0.44}, {"member": "ZrCp(NMe₂)₃", "note": "Its own record lists a doubt.", "r²SCAN+rVV10": -0.45, "HSE06-D3(BJ)": -0.42, "rev-vdW-DF2": -0.43, "RPBE": -0.54}], "agreement": {"margin": 0.03, "all methods but RPBE": {"on_each_member's_sign": {"agree": 2, "disagree": 0}, "on_each_pair's_order": {"agree": 0, "disagree": 0, "too_close_to_tell": 1}}, "all methods": {"on_each_member's_sign": {"agree": 2, "disagree": 0}, "on_each_pair's_order": {"agree": 0, "disagree": 0, "too_close_to_tell": 1}}, "HSE06-D3(BJ) against r²SCAN+rVV10": {"on_each_member's_sign": {"agree": 2, "disagree": 0}, "on_each_pair's_order": {"agree": 0, "disagree": 0, "too_close_to_tell": 1}, "mean_difference": 0.03, "mean_absolute_difference_as_percent_of_the_mean_size": 6.7, "mean_absolute_difference_in_changes_between_members_as_percent_of_their_mean_size": null}, "rev-vdW-DF2 against r²SCAN+rVV10": {"on_each_member's_sign": {"agree": 2, "disagree": 0}, "on_each_pair's_order": {"agree": 0, "disagree": 0, "too_close_to_tell": 1}, "mean_difference": 0.025, "mean_absolute_difference_as_percent_of_the_mean_size": 5.6, "mean_absolute_difference_in_changes_between_members_as_percent_of_their_mean_size": null}, "RPBE against r²SCAN+rVV10": {"on_each_member's_sign": {"agree": 2, "disagree": 0}, "on_each_pair's_order": {"agree": 0, "disagree": 0, "too_close_to_tell": 1}, "mean_difference": -0.04, "mean_absolute_difference_as_percent_of_the_mean_size": 11.1, "mean_absolute_difference_in_changes_between_members_as_percent_of_their_mean_size": null}}}]}